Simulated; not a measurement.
{"formula": "Zr4Ti2C3Sb3", "space_group": "C2/c", "property": "Bader charges", "method": {"name": "r²SCAN, with Bader's analysis of the density", "program": "our DFT code", "known_error": "In our tests on over 100 crystals, our DFT code's and VASP's mean charges of an element differed by 0.01 e in the median, and by about 0.3 e at most, in perchlorates, where our DFT code's match a calculation with all the electrons."}, "notes": ["A Bader charge is not an oxidation state: in a salt it's usually smaller, and in an alloy it also counts how the atoms share the space.", "Our own script averages the atoms' charges, and gives any maximum of the density on a bond between two like atoms of a non-metal or metalloid to those atoms.", "Electrons between the atoms, as in an electride, count as an atom's unless the density has a maximum there.", "The values leave out spin–orbit coupling."], "structure": {"cell": {"a": 10.169, "b": 5.869, "c": 14.101, "beta": 103.87}, "sites": [["Zr", "8f", 0.1132, 0.0824, 0.0891], ["Zr", "8f", 0.2198, 0.0837, 0.4109], ["Ti", "8f", 0.0573, 0.4166, 0.9208], ["C", "4c", 0.25, 0.25, 0], ["C", "8f", 0.0802, 0.2592, 0.5], ["Sb", "4e", 0, 0.8959, 0.25], ["Sb", "8f", 0.1565, 0.4265, 0.2497]], "relaxed_in": "r²SCAN", "starting_structure": "a calculated one from the Open Quantum Materials Database"}, "values": {"mean_charges_e": {"Zr": 1.64, "Ti": 1.51, "C": -2.17, "Sb": -1.03}, "mean_basin_volumes_Å3": {"Zr": 13.6, "Ti": 10.2, "C": 15.1, "Sb": 28.0}}, "ground_state": {"method": "r²SCAN", "program": "our DFT code", "energy_above_hull_meV_per_atom": 68, "magnetic_order": "none"}, "run_times": {"this_property": ["Our DFT code, r²SCAN single point with Bader charges (24 atoms, 243 k-points): 29 s on 16 vCPUs (Intel Xeon)."]}}